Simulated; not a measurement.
{"formula": "Ag2TiTeO6", "space_group": "R3", "property": "Bader charges", "method": {"name": "r²SCAN, with Bader's analysis of the density", "program": "our DFT code", "known_error": "In our tests on over 100 crystals, our DFT code's and VASP's mean charges of an element differed by 0.01 e in the median, and by about 0.3 e at most, in perchlorates, where our DFT code's match a calculation with all the electrons."}, "notes": ["A Bader charge is not an oxidation state: in a salt it's usually smaller, and in an alloy it also counts how the atoms share the space.", "Our own script averages the atoms' charges, and gives any maximum of the density on a bond between two like atoms of a non-metal or metalloid to those atoms.", "The values leave out spin–orbit coupling.", "The remaining notes are on the crystal's structure and ground state.", "r²SCAN puts Cu's and Ag's filled d levels too high, so such a compound's gap is typically 0.8 to 1.5 eV too narrow, and can close."], "structure": {"cell": {"a": 5.242, "c": 16.59}, "sites": [["Ag", "3a", 0, 0, 0], ["Ag", "3a", 0, 0, 0.2819], ["Ti", "3a", 0, 0, 0.4804], ["Te", "3a", 0, 0, 0.7997], ["O", "9b", 0.0032, 0.3928, 0.0721], ["O", "9b", 0.0588, 0.7121, 0.5368]], "relaxed_in": "r²SCAN", "starting_structure": "a calculated one, made by putting other elements into a structure from the Materials Project or the Crystallography Open Database and relaxing it with the learned potential PET-OMat"}, "values": {"mean_charges_e": {"Ag": 0.74, "Ti": 2.33, "Te": 3.38, "O": -1.2}, "mean_basin_volumes_Å3": {"Ag": 18.1, "Ti": 7.0, "Te": 8.8, "O": 13.3}}, "ground_state": {"method": "r²SCAN", "program": "our DFT code", "energy_above_hull_meV_per_atom": 0, "magnetic_order": "none"}, "run_times": {"this_property": ["Our DFT code, r²SCAN single point with Bader charges (10 atoms, 320 k-points): 22 s on 4 vCPUs (AMD EPYC)."]}}